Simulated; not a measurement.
{"formula": "Cu2AuGa", "space_group": "P4/mmm", "property": "plasma frequency and Fermi velocity", "method": {"name": "r²SCAN", "program": "The DFT code and BoltzTraP2 26.3.1", "known_error": "In our tests on 28 metals, its plasma frequencies missed the measured ones by 13% in the median and were mostly too high, most of all in the magnets Fe and FeSn, at 1.7 and 2.6 times the measured."}, "notes": ["BoltzTraP2 interpolated the bands from 322 irreducible k-points. The sums over the Fermi surface are at 300 K, without spin–orbit coupling. The plasma frequency is Drude's, unscreened. All electrons are taken to have one mean free path λ, which isn't calculated. Correlations that make electrons heavier are left out."], "structure": {"cell": {"a": 3.833, "c": 3.766}, "sites": [["Cu", "2e", 0, 0.5, 0.5], ["Au", "1a", 0, 0, 0], ["Ga", "1c", 0.5, 0.5, 0]], "relaxed_in": "r²SCAN", "starting_structure": "a calculated one from the Alexandria database"}, "values": {"plasma_frequency_eV": 8.57, "rms_fermi_velocity_1e5_m_per_s": 11.7, "resistivity_times_mean_free_path_1e-16_ohm_m2": 7.95, "lowest_plasma_frequency_eV": 8.07, "highest_plasma_frequency_eV": 8.8, "resistivity_times_mean_free_path_along_best_axis_1e-16_ohm_m2": 7.67, "resistivity_times_mean_free_path_along_worst_axis_1e-16_ohm_m2": 8.57}, "ground_state": {"method": "r²SCAN", "program": "dft", "energy_above_hull_meV_per_atom": 31, "magnetic_order": "none"}, "notes_on_the_results": {"notes": ["The plasma frequency is 8.80 eV in the ab plane and 8.07 along c, with a root mean square of 8.57. On their own k-mesh, these sums have 0.28 states per eV and atom at the Fermi level.", "The resistivity times λ is 7.67 × 10⁻¹⁶ Ω m² in the ab plane and 8.57 along c, with a harmonic mean of 7.95.", "The remaining notes are on the crystal's structure and ground state.", "Another structure of this formula, one from OQMD in space group Pmmn, lies 26 meV per atom below the crystal."]}, "run_times": {"this_property": ["r²SCAN single point with band energies, 3 runs (4 atoms, 768 k-points): from 8 s (bands at 322 k-points) to 28 s (bands at 320 k-points) on 4 vCPUs, summing to 51 s.", "BoltzTraP2, band interpolation and Boltzmann transport, 2 runs (4 atoms, 3 bands): 7 s (135 irreducible k-points) and 8 s (322 irreducible k-points) on 4 vCPUs (AMD EPYC).", "Together these used 4.4 vCPU-minutes."]}}